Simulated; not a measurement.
{"formula": "TlAgCa2Cl6", "space_group": "R3", "property": "Bader charges", "method": {"name": "r²SCAN+rVV10, with Bader's analysis of the density", "program": "our DFT code", "known_error": "In our tests on over 100 crystals, our DFT code's and VASP's mean charges of an element differed by 0.01 e in the median, and by about 0.3 e at most, in perchlorates, where our DFT code's match a calculation with all the electrons."}, "notes": ["A Bader charge is not an oxidation state: in a salt it's usually smaller, and in an alloy it also counts how the atoms share the space.", "Our own script averages the atoms' charges, and gives any maximum of the density on a bond between two like atoms of a non-metal or metalloid to those atoms.", "The values leave out spin–orbit coupling.", "The remaining notes are on the crystal's structure and ground state.", "r²SCAN+rVV10 puts Cu's and Ag's filled d levels too high, so such a compound's gap is typically 1 to 2 eV too narrow, and can close.", "With spin–orbit coupling a gap in r²SCAN+rVV10 is usually too narrow, so it needn't be nearer the real one than the gap without."], "structure": {"cell": {"a": 7.149, "c": 18.531}, "sites": [["Tl", "3a", 0, 0, 0], ["Ag", "3a", 0, 0, 0.4759], ["Ca", "3a", 0, 0, 0.27], ["Ca", "3a", 0, 0, 0.78], ["Cl", "9b", 0.0091, 0.3589, 0.5305], ["Cl", "9b", 0.0136, 0.589, 0.0324]], "relaxed_in": "r²SCAN+rVV10", "starting_structure": "a calculated one from the Alexandria database"}, "values": {"mean_charges_e": {"Tl": 0.75, "Ag": 0.64, "Ca": 1.6, "Cl": -0.76}, "mean_basin_volumes_Å3": {"Tl": 32.3, "Ag": 21.6, "Ca": 13.1, "Cl": 32.2}}, "ground_state": {"method": "r²SCAN+rVV10", "program": "our DFT code", "energy_above_hull_meV_per_atom": 46, "magnetic_order": "none"}, "run_times": {"this_property": ["Our DFT code, r²SCAN+rVV10 single point with Bader charges (10 atoms, 162 k-points): 50 s on 4 vCPUs (Intel Xeon)."]}}